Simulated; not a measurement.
{"formula": "Tl2Cu2PuSe4", "space_group": "C2/m", "property": "relaxed structure and formation energy", "method": {"name": "r²SCAN+rVV10", "program": "dft", "known_error": "On compounds of Pa to Cm in our tests, with or without rVV10, it missed over 50 measured formation enthalpies by 0.07 to 0.08 eV per atom and 147 volumes by 2.2% on average."}, "notes": ["A learned potential took the relaxation's first steps, and DFT finished it. No distortion of lower symmetry was looked for, except any that an order of spins or orbitals brings, so the crystal may be unstable against one.", "The values with spin–orbit coupling rest on a further run, with no atom moved and the spins started along c. All the others leave it out. With Pa to Cm we haven't tested the coupling's effect on the formation energy against measurement, and it can differ much between functionals and between programs.", "The hull is built from a list of measured and predicted phases of these elements, in the same method. Most of those were relaxed by a learned potential and then loosely by DFT, which in a few left the potential's cell as it was.", "In our tests the cohesive energies of 22 transition metals missed by 0.4 eV per atom on average, and a compound carries its elements' errors in proportion.", "In our tests the cohesive energies of Th to Cm missed by up to 1 eV per atom.", "Without spin–orbit coupling, which lowers free atoms of Tl, Pb, Bi and Po, the cohesive energy is too high.", "The density takes Pu's mass number as 244.", "The states at the Fermi level are averaged over about 0.1 eV.", "A label such as Se1 counts that element's sites, in the structure's order.", "The formation energy is relative to hcp Tl, fcc Cu, distorted δ-Pu (not its usual form, antiferromagnetic in r²SCAN+rVV10, unlike the real metal) and trigonal Se.", "Our list of phases has no other structure of this formula, so none was compared.", "A partly filled 5f shell has several states in r²SCAN, and a calculation can end in one that is up to 0.1 eV per atom above the lowest, with another gap and another ranking of the magnetic orders.", "The moments on plutonium are the spins alone, without the orbital moment, which opposes the spin and is usually as large or larger. The real moments on plutonium, and their order, may be quite different, or they may vanish. With five 5f electrons plutonium's real moment is about 1 μB at most, and with six it is zero, so a larger spin here doesn't mean a larger real moment.", "Plutonium has no stable isotope, so this crystal is radioactive.", "r²SCAN puts the filled 5f levels of plutonium too high and the empty ones too low, which can close a gap.", "r²SCAN+rVV10 can give a metal moments that are too large, or that the real one lacks, and can choose the wrong order."], "caution": "Some of these results are doubtful; see the notes after them.", "values": {"formation_energy_eV_per_atom": -0.808, "energy_above_hull_meV_per_atom": 0, "cohesive_energy_eV_per_atom": 3.86, "band_gap_eV": 0.0, "states_at_fermi_level_per_eV_per_atom": 0.34, "unenhanced_sommerfeld_coefficient_mJ_per_K2_per_mol_of_atoms": 0.81, "density_g_per_cm3": 8.31, "volume_Å3_per_atom": 24.34, "magnetic_order": "antiferromagnetic", "kind_of_order_is_decided_in_this_method": false, "net_moment_μB_per_formula_unit": 0.0, "formation_energy_with_spin_orbit_eV_per_atom": -0.782, "band_gap_with_spin_orbit_eV": 0.0, "states_at_fermi_level_with_spin_orbit_per_eV_per_atom": 0.34, "dimensions_of_bonding": 3, "is_polar": false, "nearest_neighbours_Å": {"Cu–Se": 2.44, "Pu–Se": 2.83, "Tl–Se": 3.25}, "neighbours": {"Tl": "7 Se at 3.25 to 3.50 Å, 3 Cu (1 at 3.66 and 2 at 3.81 Å) and 1 Tl at 3.80 Å", "Cu": "4 Se (1 at 2.44, 2 at 2.47 and 1 at 2.49 Å) and 2 Cu at 2.76 Å [CuSe₄ tetrahedron, angles 104 to 112°]", "Pu": "6 Se (2 at 2.83 and 4 at 2.85 Å) [PuSe₆ octahedron]", "Se1": "3 Cu (2 at 2.47 and 1 at 2.49 Å), 1 Pu at 2.83 Å and 3 Tl (2 at 3.25 and 1 at 3.43 Å)", "Se2": "1 Cu at 2.44 Å, 2 Pu at 2.85 Å and 4 Tl (2 at 3.31 and 2 at 3.50 Å)"}, "shortest_distances_of_other_pairs_Å": {"Cu–Pu": 3.36}, "lowest_mixture_of_other_formulas": [{"formula": "TlCuPuSe3", "space_group": "Cmcm", "share_of_atoms": 0.667, "formation_energy_eV_per_atom": -1.041, "structure_is_by_analogy": true}, {"formula": "TlCu2Se2", "space_group": "I4/mmm", "share_of_atoms": 0.185, "formation_energy_eV_per_atom": -0.312, "structure_is_from": "the Materials Project"}, {"formula": "Tl2Se", "space_group": "P31m", "share_of_atoms": 0.111, "formation_energy_eV_per_atom": -0.424, "structure_is_by_analogy": true}, {"formula": "Cu", "share_of_atoms": 0.037}], "energy_above_that_mixture_meV_per_atom": -9}, "structure": {"cell": {"a": 14.594, "b": 4.007, "c": 7.919, "beta": 108.89}, "sites": [["Tl", "4i", 0.1371, 0, 0.5618], ["Cu", "4i", 0.3163, 0, 0.0085], ["Pu", "2a", 0, 0, 0], ["Se", "4i", 0.2019, 0, 0.1829], ["Se", "4i", 0.4757, 0, 0.2371]], "relaxed_in": "r²SCAN+rVV10", "before_relaxation": {"source": "a calculated one from the Alexandria database", "space_group": "C2/m", "cell": {"a": 14.835, "b": 4.079, "c": 8.013, "beta": 108.8}, "sites": [["Tl", "4i", 0.1365, 0, 0.5722], ["Cu", "4i", 0.3163, 0, 0.0103], ["Pu", "2a", 0, 0, 0], ["Se", "4i", 0.1999, 0, 0.1787], ["Se", "4i", 0.4764, 0, 0.2314]]}}, "notes_on_the_results": {"notes": ["Through its 7 Se, Tl shares faces with 3 Tl and 1 Pu, edges with 4 Tl, 3 Cu and 1 Pu, and corners with 7 Cu and 6 Pu. Through its 4 Se, Cu shares edges with 3 Tl, 2 Cu and 2 Pu, and corners with 7 Tl, 2 Cu (Cu–Se–Cu 108°) and 1 Pu. Through its 6 Se, Pu shares faces with 2 Tl, edges with 2 Tl, 4 Cu and 2 Pu, and corners with 12 Tl and 2 Cu.", "The magnetic order is undecided, since the lowest states are too close to rank with confidence."]}, "run_times": {"relaxation_and_ground_state": ["The learned potential PET-OMat, first guess at the structure, which DFT may not use (9 atoms): 9 s on 4 vCPUs (AMD EPYC).", "r²SCAN+rVV10 single point (9 atoms, 48 k-points, spin-polarised): 4.9 min on 4 vCPUs (AMD EPYC).", "r²SCAN+rVV10 single point, 12 runs (spin-polarised, light settings): from 31 s (9 atoms, 192 k-points) to 8.9 min (36 atoms, 60 k-points) on 16 vCPUs (AMD EPYC), summing to 27 min.", "r²SCAN+rVV10 single point (18 atoms, 216 k-points, spin-polarised): 14 min on 32 vCPUs (AMD EPYC).", "r²SCAN+rVV10 relaxation, with its SCF unconverged (9 atoms, 200 k-points, spin-polarised, 1 step): 3.9 min on 16 vCPUs (AMD EPYC).", "r²SCAN+rVV10 relaxation, 4 runs (spin-polarised): from 6.7 min (9 atoms, 432 k-points, 7 steps) to 22 min (9 atoms, 200 k-points, 11 steps) on 16 vCPUs, summing to 44 min.", "r²SCAN+rVV10 relaxation, 2 runs (18 atoms, 108 k-points, spin-polarised): 9.8 min (2 steps) and 30 min (8 steps) on 32 vCPUs.", "r²SCAN+rVV10 single point with band energies (18 atoms, 216 k-points, bands at 168 k-points, spin-polarised): 5.2 min on 16 vCPUs (AMD EPYC).", "r²SCAN+rVV10 single point with density of states (18 atoms, 48 k-points, 384-point k-mesh for the density of states, spin-polarised): 2.4 min on 16 vCPUs (AMD EPYC).", "r²SCAN+rVV10+SOC single point with density of states (18 atoms, 48 k-points, 384-point k-mesh for the density of states): 25 min on 16 vCPUs (AMD EPYC).", "Together these used 57 vCPU-hours."]}}